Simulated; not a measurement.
{"title": "Diffusion of Ge through V₂N, by V vacancies", "series": ["Ge in conducting nitrides, on a metal's site", "Guests in V₂N, on the V site"], "method": "Plane-wave PAW DFT in our DFT code, in a neutral periodic cell of the ideal crystal, of fixed size, at 0 K, with no zero-point energy or spin–orbit coupling. The learned potential PET-MAD-S 1.6 proposed starting structures, and gives none of the values. r²SCAN relaxed them with quicker settings: a 2×2×2 k-mesh, a smearing of 0.2 eV, coarser grids, larger cores for a host's late metals, and plane waves that fade out around 390 eV. r²SCAN's energies are single points at those structures, on a 6×6×6 mesh (interpolated from a coarser one) with that cutoff at 510 eV and a search for lower electronic and magnetic states, and are extrapolated from a smearing of 0.1 eV to none. PBEsol, RPBE and optB86b-vdW gave single points on the coarse mesh, with spin only where r²SCAN has moments and with those structures stretched to each one's own lattice, and take r²SCAN's correction for the mesh.", "search": "The potential found 31 forms and tried 127 paths between them. r²SCAN then made 23 relaxations, screened the saddles that could matter by single points, and made 28 climbing-image elastic bands, from bent starts. No saddle's vibrations were calculated. The search allows one vacancy, within 5.0 Å of the guest, and at most one host atom on a wrong site, so it leaves out clusters of vacancies. This is diffusion through the perfect lattice, while in a real film grain boundaries are often much faster.", "definitions": "The migration barrier is the highest saddle of the lowest path found on which the guest can travel without end, over the defect's lowest form. The pair has to travel as a whole, so the vacancy must also get round the guest, or leave it and come back. A binding energy is positive where the two attract. The activation energies are the highest saddle over the lone guest on its site, with and without the cost of making the vacancy, and hold at low temperature while few guests are paired. But where a vacancy costs less than the binding energy, most guests on these sites are paired in equilibrium, so the one with equilibrium vacancies counts from the pair, and equals the migration barrier. Clusters aren't allowed for. A guest that prefers another sort of site has to pay that difference too. A removed host atom goes to a reservoir at either of two limits. Each is where the host meets that pure element (body-centred cubic V; N₂ gas) or, if that comes first, where the other element's vacancies cost nothing. Each method has its own limits, which are named as in r²SCAN. These are outer bounds, which ignore antisites, the host's other compounds and any that the guest would form. A relaxation volume is by how much the defect would swell the crystal at a fixed shape (which the bulk modulus also assumes), and directions are on the conventional cell's three axes.", "known_errors": "Against measurements, the main method's activation energies with equilibrium vacancies, taken at a pure element's chemical potential or midway between the two and not at these records' narrower limits, were 51% off on average (2.25 eV, and at worst 101% too high, for Mo in MoSi₂) for 10 cases in TiC, ZrC, NbC, NiAl, MoSi₂, TiSi₂, CoSi₂ and TiN, and 9 were too high. That misses our mark for the values. The other functionals erred alike. The cell's size and the search's limits explain a part. The rest, which wasn't tested, is probably that real samples are off stoichiometry, and diffuse by clusters of defects or along boundaries. So diffusion in a real film may be many decades faster. The barrier wasn't checked apart from the other terms. In tests, a final mesh 1.6 times as dense moved 9 barriers by 0.01 eV on average (0.4% of their size, and 0.03 eV at most), and 21 vacancies' formation energies by 0.03 eV on average (1.4% of their size, and 0.13 eV at most). Cells of twice the size moved 14 barriers by 0.09 eV on average (3.0% of their size, and 0.39 eV at most), and 12 vacancies' formation energies by 0.07 eV on average (2.3% of their size, and 0.29 eV at most). VASP in our DFT code's place moved 7 barriers by 0.01 eV on average (0.3% of their size, and 0.02 eV at most), and 4 vacancies' formation energies by 0.01 eV on average (0.3% of their size, and 0.02 eV at most). The search can miss a lower path or form. Of 53 routes that a test searched again, twice as hard and with other potentials, 4 ended with a saddle or a resting form over 0.1 eV lower, and 2 with one that much higher, by up to 23% of the barrier. Binding energies are less sure in proportion. The denser mesh moved 7 of them by 0.03 eV on average (9% of their size, and 0.06 eV at most), and the larger cells moved 10 by 0.04 eV (10%, and 0.14 eV at most).", "doubts": ["Some of these results are doubtful; see the notes after them."], "host": {"name": "V₂N", "structure": "ε-Fe₂N type, a hexagonal metal with half its octahedral holes filled", "space_group": "P-31m (162)", "r²SCAN lattice constants, Å": [4.876, 4.876, 4.515], "r²SCAN bulk modulus, GPa": 287, "supercell": "108 sites, at least 10.75 Å from their images", "formation energy, eV per atom": {"r²SCAN": -1.1, "PBEsol": -1.12, "RPBE": -0.85, "optB86b-vdW": -1.1}, "r²SCAN mean Bader charges, e": {"V": 0.89, "N": -1.79}, "r²SCAN chemical potentials, in eV from the pure elements'": {"V-rich": {"V": 0.0, "N": -3.29}, "N-rich": {"V": -1.64, "N": 0.0}}}, "values": {"migration barrier, eV": {"r²SCAN": 3.28, "PBEsol": 3.34, "RPBE": 3.12, "optB86b-vdW": 3.27}, "vacancy's formation energy, eV": {"against pure V": {"r²SCAN": 2.77, "PBEsol": 3.0, "RPBE": 2.48, "optB86b-vdW": 2.88}, "V-rich": {"r²SCAN": 2.77, "PBEsol": 3.0, "RPBE": 2.48, "optB86b-vdW": 2.88}, "N-rich": {"r²SCAN": 1.13, "PBEsol": 1.31, "RPBE": 1.21, "optB86b-vdW": 1.23}}, "activation energy with equilibrium vacancies, eV": {"V-rich": {"r²SCAN": 4.91, "PBEsol": 5.37, "RPBE": 4.62, "optB86b-vdW": 5.07}, "N-rich": {"r²SCAN": 3.28, "PBEsol": 3.68, "RPBE": 3.35, "optB86b-vdW": 3.43}}, "binding energy of the lowest pair, eV": {"r²SCAN": 1.14, "PBEsol": 0.97, "RPBE": 0.99, "optB86b-vdW": 1.07}, "activation energy at a fixed concentration of vacancies, eV": {"r²SCAN": 2.14, "PBEsol": 2.37, "RPBE": 2.13, "optB86b-vdW": 2.19}, "r²SCAN binding energy of a pair 4.88 Å apart, partly with the quicker settings, eV": 0.07, "the path's highest hop that moves the guest": {"in which": "an atom of V moves 2.73 Å and the guest moves 1.33 Å", "its top over the lowest pair, eV": {"r²SCAN": 3.28, "PBEsol": 3.34, "RPBE": 3.12, "optB86b-vdW": 3.27}}, "directions": "That barrier is for travel within the (0 0 1) plane or any equivalent. A vacancy that goes further than 5.0 Å from the guest wasn't tried, and might open more directions at that barrier.", "migration barrier in all three dimensions (an upper bound), eV": {"r²SCAN": 3.36, "PBEsol": 3.35, "RPBE": 3.14, "optB86b-vdW": 3.3}, "agreement": "r²SCAN, PBEsol, RPBE and optB86b-vdW put the migration barrier from 3.12 to 3.34 eV, a spread of 7% of r²SCAN's value."}, "rates": {"about": "Each is log₁₀ of a rate in s⁻¹, as ν exp(−E/kT) with that functional's energy. ν is 5.5 THz, the frequency in a sine-shaped well of the limiting hop's r²SCAN height, length and mass. That leaves out the entropy and the number of equivalent hops, which can add two or more decades, and an error of 0.1 eV is 0.75 decades at 400 °C.", "one pair's passages over the highest saddle": {"100 °C": {"r²SCAN": -31.5, "PBEsol": -32.3, "RPBE": -29.4, "optB86b-vdW": -31.4}, "400 °C": {"r²SCAN": -11.8, "PBEsol": -12.2, "RPBE": -10.6, "optB86b-vdW": -11.7}, "800 °C": {"r²SCAN": -2.7, "PBEsol": -2.9, "RPBE": -1.9, "optB86b-vdW": -2.6}}}, "the lowest form, in r²SCAN": {"form": "The guest lies off the sites, 1.01 Å from the nearest. Empty or shared sites: N (1.0 Å from the guest), V (1.4 Å from the guest), V (1.5 Å from the guest). An atom of N (3.5 Å from the guest) lies off the sites, 1.93 Å from an atom of V.", "guest's nearest atoms' distances, Å": {"V": [2.38, 2.39, 2.65, 2.65, 2.76, 2.83], "N": [2.92, 2.97]}, "guest's Bader charge, e": -0.82, "guest's Bader volume, Å³": 21.2, "guest's moment, μB": 0.0, "relaxation volume, Å³": 3.3, "atoms around the guest (x y z from it, Å)": "V -1.79 1.06 -1.15; V 1.79 1.06 1.18; V 1.60 -1.79 1.13; V -1.56 -1.78 -1.20; V -0.79 2.44 1.03; V 0.86 2.43 -1.16; N 0.02 -1.84 2.27; N 0.02 -1.82 -2.34; N -2.43 -0.42 2.25; N -2.41 -0.39 -2.31; N 2.45 -0.41 2.27; N 2.50 -0.40 -2.33; N 2.48 2.40 -0.04; V -0.75 -3.19 1.10; V -3.16 0.95 1.06"}, "the highest saddle, in r²SCAN": {"on a hop in which": "an atom of V moves 2.73 Å and the guest moves 1.33 Å", "guest's nearest atoms' distances, Å": {"N": [1.97, 2.25], "V": [2.45, 2.56]}, "guest's Bader charge, e": -0.03, "guest's Bader volume, Å³": 15.6, "guest's moment, μB": 0.03, "relaxation volume, Å³": 4.1, "atoms around the guest (x y z from it, Å)": "N -1.39 1.24 0.65; N 1.32 -0.35 -1.79; V 0.47 -1.68 1.73; V -0.36 2.49 -0.48; V 2.23 1.10 -0.76; V -2.05 -0.30 1.66; V 1.66 1.56 1.45; N -1.20 -1.74 -1.71; V 2.08 -1.71 -0.57; V 0.46 1.07 -2.83; N 1.31 -0.19 2.79; V -0.41 -3.09 -0.55; V -2.91 1.14 -0.52; V -2.77 -1.67 -0.52; N 1.24 2.51 -1.72; V 0.43 -1.72 -2.81; N 1.24 -3.10 0.58; V 2.97 -0.42 1.65; V -1.99 -0.35 -2.81; N -1.18 -1.65 2.82"}, "path": {"about": "Energies here are r²SCAN's with the quicker settings, over form A, which is the lowest with the final ones. These hops can be repeated without end, and each round advances the guest by 2.44 Å along [1 0 0] on average.", "forms": {"A": {"energy, eV": 0.0, "form": "The guest lies off the sites, 1.01 Å from the nearest. Empty or shared sites: N (1.0 Å from the guest), V (1.4 Å from the guest), V (1.5 Å from the guest). An atom of N (3.5 Å from the guest) lies off the sites, 1.93 Å from an atom of V."}, "B": {"energy, eV": 0.21, "form": "The guest lies off the sites, 1.05 Å from the nearest. Empty or shared sites: N (1.1 Å from the guest), V (1.1 Å from the guest), V (1.8 Å from the guest). An atom of N (2.8 Å from the guest) lies off the sites, 1.92 Å from an atom of V."}, "C": {"energy, eV": 1.54, "form": "The guest lies off the sites, 1.1 Å from the nearest. Empty or shared sites: V (1.1 Å from the guest), N (1.2 Å from the guest), V (1.7 Å from the guest). An atom of N (2.0 Å from the guest) lies off the sites, 1.82 Å from an atom of V."}, "D": {"energy, eV": 0.19, "form": "The guest lies off the sites, 1.43 Å from the nearest. Empty sites: V (1.4 Å from the guest), V (1.4 Å from the guest)."}, "E": {"energy, eV": 1.11, "form": "The guest is on a site of V, 0.15 Å from its centre. Empty site: V (4.8 Å from the guest)."}, "F": {"energy, eV": 0.85, "form": "The guest is on a site of V, 0.55 Å from its centre. Empty site: V (2.3 Å from the guest)."}, "G": {"energy, eV": 0.93, "form": "The guest is on a site of V, 0.12 Å from its centre. Empty site: V (2.8 Å from the guest)."}, "H": {"energy, eV": 0.82, "form": "The guest is on a site of V, 0.15 Å from its centre. Empty site: V (2.7 Å from the guest)."}, "I": {"energy, eV": 0.69, "form": "The guest lies off the sites, 1.36 Å from the nearest. Empty sites: V (1.4 Å from the guest), V (1.4 Å from the guest)."}}, "hops": [{"from": "A", "to": "B", "in which": "an atom of N moves 2.8 Å", "top, eV": 2.31}, {"from": "B", "to": "C", "in which": "an atom of N moves 1.85 Å", "top, eV": 2.07}, {"from": "C", "to": "D", "in which": "an atom of N moves 1.48 Å", "top, eV": 1.62}, {"from": "D", "to": "E", "in which": "an atom of V moves 2.73 Å and the guest moves 1.33 Å", "top, eV": 3.37}, {"from": "E", "to": "F", "in which": "an atom of V moves 2.64 Å", "top, eV": null, "note": "Its top wasn't converged in DFT, but was judged to lie below the highest."}, {"from": "F", "to": "G", "in which": "the guest moves 2.25 Å", "top, eV": 1.1}, {"from": "G", "to": "H", "in which": "an atom of V moves 2.67 Å", "top, eV": 2.94}, {"from": "H", "to": "I", "in which": "the guest moves 1.32 Å", "top, eV": 0.92}, {"from": "I", "to": "H", "in which": "the guest moves 1.32 Å", "top, eV": 0.92}, {"from": "H", "to": "G", "in which": "an atom of V moves 2.67 Å", "top, eV": 2.94}, {"from": "G", "to": "F", "in which": "the guest moves 2.25 Å", "top, eV": 1.1}, {"from": "F", "to": "E", "in which": "an atom of V moves 2.64 Å", "top, eV": null, "note": "Its top wasn't converged in DFT, but was judged to lie below the highest."}, {"from": "E", "to": "D", "in which": "an atom of V moves 2.73 Å and the guest moves 1.33 Å", "top, eV": 3.37}, {"from": "D", "to": "C", "in which": "an atom of N moves 1.48 Å", "top, eV": 1.62}, {"from": "C", "to": "B", "in which": "an atom of N moves 1.85 Å", "top, eV": 2.07}, {"from": "B", "to": "A", "in which": "an atom of N moves 2.8 Å", "top, eV": 2.31}]}, "notes_on_the_results": {"doubts": ["The host's atoms are arranged otherwise in the lowest pair than round the lone vacancy. The other methods take r²SCAN's choice for each, which may itself make their binding energies differ."]}, "run_times": ["r²SCAN relaxation of the perfect supercell, in our DFT code (108 atoms): 55 s on 16 vCPUs (AMD EPYC).", "r²SCAN single points at the full cutoff, on the fine mesh with a search for lower electronic states, and on the coarse mesh, in our DFT code, 2 runs (107 to 108 atoms): 657 to 684 s each on 16 vCPUs (AMD EPYC).", "single points in PBEsol, RPBE, optB86b-vdW, in our DFT code, 2 runs (107 to 108 atoms): 103 to 105 s each on 8 vCPUs (AMD EPYC).", "relaxations of a reference crystal or molecule in each functional, in our DFT code, 8 runs (1 to 9 atoms): 8 to 49 s each on 8 vCPUs (AMD EPYC).", "a search for forms and paths with the learned potential PET-MAD-S 1.6, which only proposes structures (107 atoms): 1,420 s on 8 vCPUs (AMD EPYC).", "a stretch of the search for the lowest path, which is many r²SCAN relaxations and elastic bands, in our DFT code (107 atoms): 448 s on one H100.", "r²SCAN single points at the full cutoff, on the fine mesh with a search for lower electronic states, and on the coarse mesh, in our DFT code, 6 runs (107 to 108 atoms): 38 to 51 s each on one H100.", "single points in PBEsol, RPBE, optB86b-vdW, in our DFT code, 2 runs (107 to 108 atoms): 12 to 98 s each on one H100.", "a search for single sites' forms with the learned potential PET-MAD-S 1.6, which only proposes structures, 2 runs (107 to 108 atoms): 78 to 533 s each on 4 vCPUs (AMD EPYC).", "r²SCAN relaxations of one site, in our DFT code, 2 runs (107 to 108 atoms): 99 to 436 s each on 8 vCPUs (AMD EPYC, AMD EPYC 9755)."]}